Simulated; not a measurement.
{"formula": "GeO2", "space_group": "R32", "property": "band gap", "method": {"name": "HSE06, without phonons or spin–orbit coupling, but for the values that name the coupling", "program": "dft", "known_error": "In our tests on crystals other than halides to which it gave 4 to 6 eV, HSE06 missed 14 measured band gaps by 0.4 eV on average, nearly always too narrow, and 28 edges of absorption by as much, either way."}, "structure": {"cell": {"a": 8.405, "c": 8.317}, "sites": [["Ge", "9d", 0.2163, 0, 0], ["O", "9d", 0.8017, 0, 0], ["O", "9e", 0.3212, 0, 0.5]], "relaxed_in": "r²SCAN", "starting_structure": "a calculated one from the Alexandria database"}, "values": {"band_gap_eV": 5.39, "gap_type": "direct", "valence_top_at": "Γ", "conduction_bottom_at": "Γ", "least_direct_gap_eV": 5.39, "band_gap_with_spin_orbit_eV": 5.39}, "measured": ["Measured on GeO2 (rutile, P42/mnm): band gap 4.68 eV (10 K, optical absorption).", "Measured on GeO2 (rutile, P42/mnm): band gap 4.6 eV (single crystal, spectroscopic ellipsometry).", "Measured on GeO2 (rutile, P42/mnm): band gap 4.68 eV.", "Measured on GeO2 (amorphous): optical gap 5.63 eV."], "ground_state": {"method": "r²SCAN", "program": "dft", "energy_above_hull_meV_per_atom": 118, "band_gap_eV": 4.17, "magnetic_order": "none"}, "notes_on_the_results": {"notes": ["Spin–orbit coupling doesn't change the gap in r²SCAN on this structure, and so is taken not to change HSE06's.", "The remaining notes are on the crystal's structure and ground state.", "The crystal lies 118 meV per atom above another structure of this formula, one from the Materials Project in space group P4_2/mnm."]}, "run_times": {"this_property": ["HSE06 single point with band energies (9 atoms, 54 k-points, bands at 2 k-points): 22 s on 16 vCPUs (AMD EPYC).", "r²SCAN+SOC single point with band energies (9 atoms, 54 k-points, with a search for the band edges over many further k-points): 16 s on 16 vCPUs (AMD EPYC).", "Together these used 10 vCPU-minutes.", "Of these, the runs added for a study of the band edges with spin–orbit coupling (methods run: r²SCAN+SOC) used 4.3 vCPU-minutes.", "A calculation may also rest on runs that weren't added for it."]}}